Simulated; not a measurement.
{"formula": "Cs2IrCl6", "space_group": "Fm-3m", "property": "magnetocrystalline anisotropy and orbital moments", "method": {"name": "r²SCAN with spin–orbit coupling, by second variation with a local stand-in for r²SCAN's exchange–correlation kernel in the spins' response", "program": "dft", "known_error": "On insulators with first-row d³ or high-spin d⁵ ions in our tests, it missed the measured anisotropy by up to 0.35 meV per magnetic atom."}, "notes": ["These values belong to the calculated collinear order, which may well not be the real one, and another order would have others.", "The finest k-mesh has 1,944 points, with 145 empty bands and a smearing of 0.1 eV.", "The remaining notes are on the crystal's structure and ground state.", "Without a U, the gap in r²SCAN+rVV10 of a compound with moments on an open d shell can be several times too narrow.", "The magnetic orders were compared without spin–orbit coupling, which is strong on Ir, and can change which is lowest.", "r²SCAN+rVV10 can choose the wrong magnetic order, or give one to a crystal that really has none."], "caution": "Some of these results are doubtful; see the notes after them.", "structure": {"cell": {"a": 10.111}, "sites": [["Cs", "8c", 0.25, 0.25, 0.25], ["Ir", "4a", 0, 0, 0], ["Cl", "24e", 0.231, 0, 0]], "relaxed_in": "r²SCAN+rVV10", "starting_structure": "a calculated one from the Materials Project"}, "values": {"anisotropy_constant_MJ_per_m3": null}, "ground_state": {"method": "r²SCAN+rVV10", "program": "dft", "energy_above_hull_meV_per_atom": 0, "magnetic_order": "ferromagnetic", "kind_of_order_is_decided_in_this_method": false}, "notes_on_the_results": {"notes": ["None of the figures below is given as a value, since r²SCAN loses the gap that the crystal has in its ground state.", "Spin–orbit coupling is added to the collinear state by second variation. In r²SCAN the spin moments within atomic spheres are Ir 0.52, Cl 0.04 μB.", "The easy axis comes out as [1 −1 −1]. Spins at right angles to it, along [110], cost 4.60 meV per magnetic atom more, so K = 2.85 MJ/m³, to within about 0.85 from the k-points and their smearing. The order has less symmetry than the crystal, and these directions are for one of its domains.", "Orbital moments within atomic spheres, in second variation, with the spins along [1 −1 −1] and then along [110], and positive where parallel to the atom's spin: Ir 0.371 and 0.346; Cl 0.018 and 0.018 μB.", "The remaining notes are on the crystal's structure and ground state.", "A distortion to a lower symmetry strains the crystal by up to 0.3%, which is averaged out in the structure that is given.", "Spin–orbit coupling takes the ground state's largest spin moment from 0.56 to 0.29 μB."]}, "run_times": {"this_property": ["r²SCAN single point with force-theorem magnetic anisotropy (9 atoms, 4×4×4 k-mesh, spin-polarised): 41 s on 4 vCPUs (AMD EPYC).", "r²SCAN single point with force-theorem magnetic anisotropy, 2 runs (9 atoms, 243 k-points, spin-polarised): 33 s and 91 s (1,944-point k-mesh for the non-self-consistent bands) on 16 vCPUs (AMD EPYC).", "pymatgen, Ewald sums of magnetic dipoles: 1 s on 4 vCPUs (AMD EPYC).", "Together these used 36 vCPU-minutes."]}}